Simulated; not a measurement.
{"reaction": "RhCl(PF3)2 → RhCl(PF3) + PF3", "what": "Loss of PF3 from chlorobis(trifluorophosphine)rhodium as a neutral molecule, in the gas", "ligands": {"PF3": "trifluorophosphine"}, "about": "Each species is calculated as one uncharged molecule in vacuum, in its lowest form found, whatever its form in a real solid, liquid or vapour. Molecules are chosen to fill series, and some have never been made.", "method": {"program": "The DFT code, in Gaussian basis sets, with all electrons and scalar relativity (X2C).", "structures": "Shapes, conformers and spins were searched with the learned potential OrbMol-v2. The lowest few of each spin were then relaxed in PBE0-D3(BJ), which also gave the harmonic vibrations. That used x2c-TZVPPall on C and H, and the energies' basis on other atoms.", "energies": "Single points on those structures, each with a search for lower electronic states, in x2c-TZVPPall (quadruple zeta from K on) with added diffuse functions, and with no counterpoise correction. Open shells are unrestricted, and so is a singlet where that lowers it. Each species has the spin that is lowest in ωB97M-V, which is the main method. ωB97M(2) is a double hybrid. Its second-order term can fail badly for a partly filled d shell, above all in the first row.", "CCSD(T)": "On restricted Hartree–Fock orbitals, in x2c-TZVPPall, plus MP2's change on going to x2c-QZVPPall with added diffuse functions. Hf to Hg instead have cc-pwCVTZ-PP and cc-pwCVQZ-PP, with core potentials. The valence is correlated, with any shells just under it, and the rest is frozen. It isn't extrapolated to a complete basis.", "thermal_terms": "An ideal gas at 1 bar, of rigid rotors with PBE0-D3(BJ)'s unscaled harmonic vibrations. The entropy of modes under about 100 cm⁻¹ is damped by Grimme's formula. Only one conformer counts, so entropies and free energies of floppy molecules are rough. All the methods share these terms, and the spin–orbit shift.", "charges_and_bond_orders": "Intrinsic charges and spin populations come from the DFT code's own form of intrinsic atomic orbitals, and bond orders are Wiberg–Mayer indices in similar orbitals.", "spin_orbit_coupling": "Its shift is that of self-consistent two-component PBE0, in a triple-zeta basis with spin–orbit core potentials on heavy atoms. A light degenerate radical has its first-order lowering instead, and a free F, Cl or Br atom has its hydride's shift plus that lowering (an atom's from the DFT code's built-in PBE atom)."}, "check_against_measurements": "This reaction counts as unchecked, as the check had too few cases like it. On 25 measured binding enthalpies of neutral ligands (mostly CO on transition metals, and amines and ethers on group 13), ωB97M-V is off by a mean of 13 kJ/mol (12%), and misses the marks that were set beforehand.", "check_of_the_search": "Of 139 random reactions that were searched again, with 2.5 times the effort and other random starts, 0 of 263 species and 2 of 32 saddles came out over 4 kJ/mol lower. The largest fall in a barrier was 41 kJ/mol (13%). The reaction enthalpies moved by a mean of 0.1 kJ/mol (0.04%). That leaves out 1 whose repeat hadn't ended.", "doubts": ["Some of these results are doubtful; see the notes after them."], "products_less_reactants": {"enthalpy_at_298_K_kJ_per_mol": {"ωB97M-V": 181.9, "PBE0-D3(BJ)": 198.3, "r²SCAN-D4": 225.5, "ωB97M(2)": 221.7, "CCSD(T)": 214.4}, "its_parts_kJ_per_mol": {"ωB97M-V electronic energy": 192.7, "spin–orbit shift": -2.8, "PBE0-D3(BJ) zero-point energy": -8.9, "heating to 298 K": 0.9}, "ωB97M-V_Gibbs_energy_at_1_bar_kJ_per_mol": {"298 K": 127, "500 K": 88, "700 K": 50}, "D3(BJ)_dispersion's_part_of_PBE0's_value_kJ_per_mol": 14.8}, "the_broken_bond_in_PBE0-D3(BJ)": {"ligand": "PF3", "distances_Å": {"Rh–P": 2.137}, "bond_order": 0.85, "relaxed_force_constant_N_per_m": 255, "ligand's_intrinsic_charge_e": 0.17, "ligand's_Bader_charge_e": 0.12, "electronic_energy_to_part_the_unrelaxed_fragments_kJ_per_mol": 244, "their_relaxation_afterwards_kJ_per_mol": {"the rest": -34, "the ligand": -2}}, "ceilings_on_the_rate": {"method": "A rough ceiling, as no path was searched: the equilibrium constant, times the rate at which the two products would rejoin if every collision of hard spheres 5 Å across did so, and at most kT/h. A barrier to rejoining, a change of spin or the need to line up makes the real rate lower, perhaps by powers of ten. It's the forward rate alone, in the high-pressure limit, so a small molecule at a reactor's pressure can be far slower, and a surface far faster. The rates aren't checked against measurements, and an error of 10 kJ/mol changes one 8-fold at 300 °C. The methods share their entropies, whose error can be tenfold too, and isn't in the spread.", "200 °C": {"log10_of_the_rate_per_s": {"ωB97M-V": -0.7, "PBE0-D3(BJ)": -2.5, "r²SCAN-D4": -5.5, "ωB97M(2)": -5.0, "CCSD(T)": -4.2}, "spread_across_methods_in_powers_of_ten": 4.8, "in_ωB97M-V": {"set_by": "the products' parting", "ΔH_kJ_per_mol": 180, "log10_of_the_prefactor_of_exp(−ΔH/RT)_per_s": 19.2}}, "300 °C": {"log10_of_the_rate_per_s": {"ωB97M-V": 2.9, "PBE0-D3(BJ)": 1.4, "r²SCAN-D4": -1.1, "ωB97M(2)": -0.8, "CCSD(T)": -0.1}, "spread_across_methods_in_powers_of_ten": 4.0, "in_ωB97M-V": {"set_by": "the products' parting", "ΔH_kJ_per_mol": 179, "log10_of_the_prefactor_of_exp(−ΔH/RT)_per_s": 19.2}}, "400 °C": {"log10_of_the_rate_per_s": {"ωB97M-V": 5.3, "PBE0-D3(BJ)": 4.1, "r²SCAN-D4": 1.9, "ωB97M(2)": 2.2, "CCSD(T)": 2.8}, "spread_across_methods_in_powers_of_ten": 3.4, "in_ωB97M-V": {"set_by": "the products' parting", "ΔH_kJ_per_mol": 178, "log10_of_the_prefactor_of_exp(−ΔH/RT)_per_s": 19.2}}}, "species": [{"species": "RhCl(PF3)2", "name": "chlorobis(trifluorophosphine)rhodium", "formula": "ClF6P2Rh", "spin": "singlet", "spins_tried": ["singlet", "triplet"], "starts_relaxed": {"by the learned potential": 22, "by DFT, until clearly higher": 5}, "in_PBE0-D3(BJ)": {"bonds_to_the_centre": [{"ligand": "Cl", "count": 1, "distances_Å": {"Rh–Cl": 2.232}, "bond_order": 0.53, "relaxed_force_constant_N_per_m": 220, "ligand's_intrinsic_charge_e": -0.52}, {"ligand": "PF3", "count": 1, "distances_Å": {"Rh–P": 2.078}, "bond_order": 1.05, "relaxed_force_constant_N_per_m": 330, "ligand's_intrinsic_charge_e": 0.33}, {"ligand": "PF3", "count": 1, "distances_Å": {"Rh–P": 2.137}, "bond_order": 0.85, "relaxed_force_constant_N_per_m": 255, "ligand's_intrinsic_charge_e": 0.17}], "angles_degrees": {"Cl–Rh–P": [103, 167], "P–Rh–P": [90]}, "centre's_charge_e": {"intrinsic": 0.02, "Bader": 0.12}, "dipole_moment_D": 2.61, "highest_filled_level_eV": -7.64, "orbital_gap_eV": 4.22, "zero_point_energy_kJ_per_mol": 61.2, "entropy_at_298_K_J_per_mol_K": 471, "strongest_harmonic_infrared_bands_[cm⁻¹,km/mol]": [[526, 139], [879, 335], [906, 288], [923, 203], [950, 587]], "atoms_Å": "Rh 0.000 0.000 0.000; Cl 1.912 0.069 1.149; F -2.802 0.098 1.449; P -1.390 0.734 1.360; F -1.816 2.218 1.246; F -1.007 0.699 2.853; F -2.513 0.942 -1.799; P -1.544 -0.226 -1.460; F -1.041 -0.548 -2.898; F -2.605 -1.353 -1.327"}}, {"species": "RhCl(PF3)", "name": "chloro(trifluorophosphine)rhodium", "formula": "ClF3PRh", "spin": "triplet", "⟨S²⟩_in_ωB97M-V": 2.005, "spins_tried": ["singlet", "triplet"], "electronic_energies_of_other_low_spins_over_this_one_kJ_per_mol": {"singlet": {"ωB97M-V": 12.0, "PBE0-D3(BJ)": 17.6, "r²SCAN-D4": 10.7, "ωB97M(2)": -1.5}}, "starts_relaxed": {"by the learned potential": 82, "by DFT, until clearly higher": 12}, "in_PBE0-D3(BJ)": {"bonds_to_the_centre": [{"ligand": "Cl", "count": 1, "distances_Å": {"Rh–Cl": 2.268}, "bond_order": 0.52, "relaxed_force_constant_N_per_m": 212, "ligand's_intrinsic_charge_e": -0.62}, {"ligand": "PF3", "count": 1, "distances_Å": {"Rh–P": 2.193}, "bond_order": 0.79, "relaxed_force_constant_N_per_m": 216, "ligand's_intrinsic_charge_e": 0.1}], "angles_degrees": {"Cl–Rh–P": [179]}, "centre's_charge_e": {"intrinsic": 0.51, "Bader": 0.53}, "centre's_intrinsic_spin_population": 1.96, "dipole_moment_D": 3.48, "highest_filled_level_eV": -7.68, "orbital_gap_eV": 3.36, "zero_point_energy_kJ_per_mol": 29.8, "entropy_at_298_K_J_per_mol_K": 380, "strongest_harmonic_infrared_bands_[cm⁻¹,km/mol]": [[362, 8], [375, 76], [522, 82], [899, 271], [908, 463]], "atoms_Å": "Rh 0.000 0.000 0.000; Cl -0.728 -2.146 0.095; F 0.988 2.697 -1.513; P 0.745 2.060 -0.113; F 2.118 2.401 0.536; F -0.098 3.207 0.517"}}, {"species": "PF3", "name": "phosphorus trifluoride", "formula": "F3P", "smiles": "FP(F)F", "spin": "singlet"}], "notes_on_the_results": {"doubts": ["ωB97M-V's reaction energy is 33 kJ/mol below CCSD(T)'s 225 (both electronic), so the main value is unsure.", "RhCl(PF3) has a degenerate ground state, whose spin–orbit lowering (about 14 kJ/mol to first order) is treated only roughly, and may be missed in part or wholly. Every method shares that error.", "The methods disagree on the spin of RhCl(PF3): the singlet is lower in ωB97M(2). Every value is for the triplet."]}, "run_times": ["search over shapes, conformers and spins, with the learned potential OrbMol-v2, 3 runs (4 to 10 atoms): 13 to 50 s each on 4 vCPUs (AMD EPYC).", "PBE0-D3(BJ) relaxations and vibrations, in the DFT code (10 atoms): 603 s on 8 vCPUs (AMD EPYC).", "single points in four functionals, with PBE0's charges and bond orders, in the DFT code (10 atoms): 264 s on 8 vCPUs (Intel Xeon).", "PBE0-D3(BJ) relaxations and vibrations, in the DFT code, 2 runs (4 to 6 atoms): 23 to 4,106 s each on 4 vCPUs (AMD EPYC).", "single points in four functionals, with PBE0's charges and bond orders, in the DFT code, 3 runs (4 to 6 atoms): 13 to 352 s each on 4 vCPUs (AMD EPYC).", "PBE0 single points without and with spin–orbit coupling, in the DFT code, 3 runs (4 to 10 atoms): 4 to 72 s each on 4 vCPUs (AMD EPYC).", "CCSD(T) in a triple-zeta basis, and MP2 in a quadruple-zeta one, in the DFT code, 2 runs (6 to 10 atoms): 421 to 457 s each on 16 vCPUs (AMD EPYC).", "CCSD(T) in a triple-zeta basis, and MP2 in a quadruple-zeta one, in the DFT code (4 atoms): 8 s on 4 vCPUs (AMD EPYC).", "PBE0-D3(BJ) single points of the two unrelaxed fragments, in the DFT code (6 atoms): 17 s on 4 vCPUs (AMD EPYC)."]}